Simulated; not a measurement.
{"formula": "Cs5BiO", "space_group": "Immm", "property": "refractive index and optical absorption", "method": {"name": "r²SCAN+rVV10 by independent particles, moved to HSE06's gap, without excitons, local fields, phonons or spin–orbit coupling", "program": "dft", "known_error": "In our test on PbTe, whose gap spin–orbit coupling nearly closes, this method falsely made it a solar cell of 28% efficiency."}, "notes": ["If p, d or f levels of Bi form a band edge, spin–orbit coupling mixes them, which can brighten a weak or forbidden transition, though not one that parity forbids, and can shrink the spread between polarisations.", "The onsets share the error of HSE06's gap. In our tests on 56 compounds of Tl, Pb or Bi, HSE06 without spin–orbit coupling missed the measured gap by 0.5 eV on average, and was usually too wide.", "The remaining notes are on the crystal's structure and ground state.", "The ground state's two gaps alone don't show whether spin–orbit coupling has inverted the bands.", "Without spin–orbit coupling, the gap in r²SCAN+rVV10 of a compound of Pb, Bi or Po can be far wider than the real one, as it is in PbTe and Bi₂Te₃.", "With spin–orbit coupling a gap in r²SCAN+rVV10 is usually too narrow, unless the bands are inverted, so it needn't be nearer the real one than the gap without."], "caution": "Some of these results are doubtful; see the notes after them.", "structure": {"cell": {"a": 6.32, "b": 8.106, "c": 11.704}, "sites": [["Cs", "2a", 0, 0, 0], ["Cs", "8l", 0, 0.2506, 0.345], ["Bi", "2d", 0.5, 0, 0.5], ["O", "2b", 0, 0.5, 0.5]], "relaxed_in": "r²SCAN+rVV10", "starting_structure": "a calculated one from the Alexandria database"}, "values": {"refractive_index_at_long_wavelengths": 2.6, "electronic_permittivity": 6.75, "refractive_index_at_589_nm": 2.95, "refractive_index_at_589_nm_by_polarisation": {"along a": 3.06, "along b": 2.36, "along c": 3.36}, "birefringence_at_long_wavelengths": 0.085, "birefringence_at_589_nm": 1.0, "abbe_number": null, "onset_of_direct_absorption_at_1_per_μm_eV": 1.04, "onset_above_band_gap_eV": 0.36, "onset_of_direct_absorption_at_10_per_μm_eV": 1.76, "direct_absorption_at_589_nm_per_μm": 9.8, "efficiency_of_an_ideal_solar_cell_0.5_μm_thick_by_direct_absorption_percent": 18.7}, "ground_state": {"method": "r²SCAN+rVV10", "program": "dft", "energy_above_hull_meV_per_atom": 6, "magnetic_order": "none"}, "notes_on_the_results": {"notes": ["Spin–orbit coupling takes much of HSE06's gap, so this spectrum, which lacks it, may be far from the real one.", "Every transition is moved up by 0.22 eV, which makes the least direct gap 0.70 eV, as in HSE06. The band gap in HSE06 is 0.68 eV, and without phonons nothing is absorbed between the two.", "The transition across r²SCAN+rVV10's least direct gap, at Γ, is weak: its Kane energy 2|p|²/m is 0.53 eV, as a mean over polarisations (0.00 along a, 1.6 along b and 0.00 along c). The first transition at that point whose mean Kane energy is 1 eV or more lies 1.51 eV higher.", "Direct absorption that is under 1 per μm, but can still matter in a thick piece, begins at the least direct gap of 0.70 eV.", "Some polarisation reaches 1 per μm at 0.73 eV, and at 1.11 eV all of them do, a spread of 0.37 eV. By axis, it is first reached at 1.11 eV along a, 0.73 eV along b and 1.05 eV along c.", "Up to 8 eV, the mean ε₂, smoothed by 0.1 eV, has a peak of 8.9 at 2.8 eV.", "Light of 589 nm lies above the direct gap, so the index there is the real part of a complex one, which we haven't tested and which can change fast with the wavelength. The mean index rises by 0.1144 from 656 to 486 nm, for an Abbe number of 17.3, which doesn't count, since the crystal absorbs at or near those wavelengths.", "Sunlight (AM1.5G) offers 61.1 mA/cm² above the band gap of 0.68 eV, of which a film 500 nm thick on a mirror, with no reflection at its front, absorbs 50.9. With only the radiative loss of a perfect absorber with that gap, a film's efficiency would be 18.7%.", "Spin–orbit coupling, which is left out, narrows the least direct gap by 0.28 eV, and may move the onsets by as much. The absorption at 589 nm could then be much stronger. A solar cell's efficiency could be far from this one.", "Spin–orbit coupling may invert these bands, which would make this spectrum's edge false.", "The remaining notes are on the crystal's structure and ground state.", "The crystal's strongest bonds, judged by their lengths, formed layers before its relaxation, and now form a three-dimensional network."]}, "run_times": {"this_property": ["HSE06 single point with band energies (7 atoms, 75 k-points, bands at 6 k-points): 15 s on 16 vCPUs (Intel Xeon 6975P-C).", "r²SCAN+rVV10 single point with independent-particle optics (7 atoms, 128 k-points, 83 bands, k·p interpolation between the k-points): 38 s on 4 vCPUs (Intel Xeon).", "r²SCAN+rVV10 single point with independent-particle optics (7 atoms, 128 k-points, 1 k-point for the optics, 11 empty bands): 23 s on 4 vCPUs (Intel Xeon).", "Together these used 8.1 vCPU-minutes."]}}